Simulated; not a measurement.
{"formula": "Cd5TeSe4", "space_group": "P3m1", "property": "band gap", "method": {"name": "HSE06, without phonons or spin–orbit coupling, but for the values that name the coupling", "program": "dft"}, "notes": ["The change that spin–orbit coupling makes to the gap is from HSE06 made self-consistent with it.", "In our tests on 16 gaps under 4 eV, HSE06 with the coupling was 0.2 eV narrower than measured on average, and it can be 1 eV narrower in an ionic crystal.", "The remaining notes are on the crystal's structure and ground state.", "The ground state's band edges weren't searched for again with spin–orbit coupling, so its gap with that may be too wide. The ground state's two gaps alone don't show whether spin–orbit coupling has inverted the bands."], "values": {"band_gap_eV": 0.86, "gap_type": "direct", "valence_top_at": "Γ", "conduction_bottom_at": "Γ", "least_direct_gap_eV": 0.86, "band_gap_with_spin_orbit_eV": 0.57, "least_direct_gap_with_spin_orbit_eV": 0.57}, "measured": ["Measured on CdSe0.8Te0.2 (alloy, P63mc): band gap 1.56 eV (film, optical absorption)."], "structure": {"cell": {"a": 4.374, "c": 35.711}, "sites": [["Cd", "1a", 0, 0, 0], ["Cd", "1a", 0, 0, 0.1949], ["Cd", "1a", 0, 0, 0.3898], ["Cd", "1a", 0, 0, 0.5847], ["Cd", "1a", 0, 0, 0.7922], ["Cd", "1b", "1/3", "2/3", 0.0975], ["Cd", "1b", "1/3", "2/3", 0.2923], ["Cd", "1b", "1/3", "2/3", 0.4872], ["Cd", "1b", "1/3", "2/3", 0.6817], ["Cd", "1b", "1/3", "2/3", 0.8895], ["Te", "1a", 0, 0, 0.7133], ["Te", "1a", 0, 0, 0.921], ["Se", "1a", 0, 0, 0.1207], ["Se", "1a", 0, 0, 0.3155], ["Se", "1a", 0, 0, 0.5104], ["Se", "1b", "1/3", "2/3", 0.0233], ["Se", "1b", "1/3", "2/3", 0.2181], ["Se", "1b", "1/3", "2/3", 0.413], ["Se", "1b", "1/3", "2/3", 0.6078], ["Se", "1b", "1/3", "2/3", 0.8156]], "relaxed_in": "r²SCAN+rVV10", "starting_structure": "a calculated one from the Alexandria database"}, "ground_state": {"method": "r²SCAN+rVV10", "program": "dft", "energy_above_hull_meV_per_atom": 12, "band_gap_eV": 0.43, "band_gap_with_spin_orbit_eV": 0.18, "magnetic_order": "none"}, "notes_on_the_results": {"on_the_method": {"known_error": "In our tests on 27 semiconductors to which it gave under 1 eV, HSE06 missed the measured gap by 0.2 eV on average."}}, "run_times": {"this_property": ["HSE06 single point with band energies (20 atoms, 36 k-points, bands at 1 k-point): 86 s on 32 vCPUs (Intel Xeon).", "HSE06 single point with band energies (20 atoms, 16 k-points, bands at 1 k-point): 50 s on 16 vCPUs (AMD EPYC 9R45).", "HSE06+SOC single point (20 atoms, 16 k-points): 2.6 min on 32 vCPUs (AMD EPYC).", "HSE06+SOC single point with band energies (20 atoms, 16 k-points, bands at 4 k-points): 35 min on 8 vCPUs (Intel Xeon).", "Together these used 7.1 vCPU-hours."]}}